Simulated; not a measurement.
{"material": "amorphous La₆₀Hf₄₀ oxynitride with 7% N", "family": "amorphous high-κ oxides", "design": {"base": "Hf", "second": "La", "second_percent": 60, "third": null, "third_percent": 0, "fourth": null, "fourth_percent": 0, "nitrogen": 7}, "nominal_atomic_percent": {"Hf": 15.14, "La": 22.71, "N": 4.35, "O": 57.81}, "method": "One cell of this glass, which learned potentials quenched from the melt and DFT then relaxed. One cell's values scatter about the glass's. Springs kept the hot anions from pairing. So fast a quench leaves more disorder than a real glass has, and the composition may really crystallise or unmix. VASP then calculated the cells in r²SCAN+rVV10 at one k-point, without spin. A cell counts as relaxed if no force is over 0.15 eV/Å. A learned potential proposes how the ions follow a strain or a field, and directions in which it slides are pinned. That can leave one cell's modulus a fifth too high. The moduli are Voigt's averages, an upper bound. Neighbours are counted within 1.32 times the cation's usual distance to its three nearest anions, and their means are over the cations. The mean bond length averages each kind of bond's median. The formation energy is from the elements' crystals and molecules, whose runs had their own cutoff and k-meshes, with no correction. The electrons' responses are plain r²SCAN's. The spectrum is of independent electrons on a finer mesh, with the empty bands raised by HSE06's shift. Tauc's line is fitted where α is 30,000 to 200,000 per cm, and no gap is given where it ends well below the cells' lowest transitions. The index is at 633 nm, from ε∞ in a finite field, with that spectrum's dispersion.", "check_against_measurements": {"summary": "Against measurements on dense films and bulk glasses of oxides and oxynitrides, this method's mean error, and its root-mean-square error in a change, were: density 1% low and 5% (45 cases); Young's modulus 18% low and 21% (29 cases); index 1% high and 3% (34 cases); dielectric constant κ 3% low and 37% (76 cases); Tauc gap 13% low and 23% (31 cases, and 1 with no value). Over amorphous materials of all sorts, they were 1% high and 2% for 50 bond lengths, and 1% high and 13% for 53 coordination numbers. No formation energy or thermal conductivity was compared.", "properties": {"density": {"bar": "met", "least_change_taken_as_resolved": "12%"}, "Young's modulus": {"bar": "missed, with an error in a change of 21% (23% among films), against a bar of 11% and 64% for predicting no change", "least_change_taken_as_resolved": "26%"}, "refractive index": {"bar": "missed, with an error in a change of 4.1% among films, against a bar of 3.5% and 19% for predicting no change", "least_change_taken_as_resolved": "7%"}, "dielectric constant κ": {"bar": "missed, with an error in a change of 37% (45% among films), against a bar of 15% and 90% for predicting no change", "least_change_taken_as_resolved": "57%"}, "Tauc gap": {"bar": "missed, with an error in a change of 23%, against a bar of 9% and 39% for predicting no change", "least_change_taken_as_resolved": "26%"}, "mean bond length": {"bar": "missed, with an error in a change of 2.7% among films, against a bar of 2% and 22% for predicting no change", "least_change_taken_as_resolved": "4%"}, "mean coordination number": {"bar": "missed, with an error in a change of 13% (15% among films), against a bar of 10% and 69% for predicting no change", "least_change_taken_as_resolved": "17%"}}}, "known_limit": "In the comparison with measurements, five of nine films with much La or Zr had a calculated κ of 1.6 to 1.8 times the measured one, though two of LaLuO₃ had a third too little. So a rise in κ that comes from adding either may not be real.", "atoms_in_the_cell": {"Hf": 15, "La": 22, "N": 4, "O": 57}, "density_g_per_cm3": 7.339, "youngs_modulus_gpa": 96.439, "mean_coordination": 6.432, "mean_bond_length_angstrom": 2.342, "formation_energy_ev_per_atom": -3.595, "static_dielectric_constant": 23.209, "refractive_index": 2.107, "tauc_gap_ev": 4.015, "bulk_modulus_gpa": 91.329, "shear_modulus_gpa": 36.419, "electronic_dielectric_constant": 4.277, "hse06_gap_between_levels_at_gamma_ev": 3.808, "failures": [], "structure_from_the_learned_potential": {"cubic_cell_side_angstrom": 11.491, "positions_angstrom": {"Hf": [[3.208, 3.706, 7.394], [7.564, 2.624, 0.855], [6.409, 1.435, 6.187], [1.129, 3.091, 5.323], [8.286, 1.123, 3.609], [1.549, 0.025, 10.502], [5.579, 3.373, 9.549], [10.074, 7.798, 1.243], [4.108, 9.37, 10.646], [0.688, 0.277, 6.686], [9.522, 11.455, 0.741], [9.287, 10.828, 6.664], [2.164, 8.854, 1.743], [9.686, 3.751, 4.725], [2.338, 3.15, 10.563]], "La": [[1.027, 6.379, 10.238], [8.602, 5.859, 10.327], [6.345, 9.218, 6.478], [7.614, 5.428, 2.765], [4.537, 6.844, 4.394], [10.611, 2.933, 8.53], [1.338, 5.838, 2.83], [6.492, 8.897, 1.619], [1.355, 1.322, 2.52], [10.681, 3.701, 0.959], [4.593, 3.148, 3.738], [10.572, 9.558, 9.326], [4.473, 5.689, 0.775], [7.006, 4.671, 6.598], [3.862, 10.524, 4.134], [5.138, 6.972, 8.727], [3.657, 0.349, 7.802], [9.577, 6.909, 6.88], [4.65, 0.869, 0.705], [2.059, 8.545, 7.241], [10.948, 10.171, 3.691], [7.045, 11.242, 9.539]], "N": [[10.417, 0.599, 7.75], [8.902, 9.129, 7.696], [1.868, 2.052, 6.976], [8.864, 5.509, 4.937]], "O": [[3.82, 2.423, 8.984], [6.369, 1.285, 4.142], [6.326, 5.123, 10.177], [5.98, 4.941, 4.561], [1.378, 10.726, 8.581], [5.779, 6.816, 2.331], [3.826, 0.92, 2.792], [2.259, 6.975, 0.858], [9.324, 9.645, 1.864], [6.082, 3.554, 1.843], [9.349, 1.875, 11.474], [1.647, 10.568, 2.841], [5.837, 10.465, 11.356], [11.159, 9.989, 6.026], [10.491, 7.677, 10.823], [2.408, 10.622, 6.118], [4.892, 4.728, 7.985], [2.676, 7.995, 3.569], [1.493, 4.301, 0.459], [5.102, 11.324, 6.089], [2.344, 1.408, 0.369], [4.709, 2.61, 6.195], [5.307, 9.642, 8.761], [3.539, 5.227, 2.845], [4.187, 7.882, 6.595], [0.362, 1.116, 4.853], [8.766, 10.412, 10.656], [5.234, 7.732, 11.089], [11.315, 11.098, 11.423], [10.619, 5.904, 1.71], [0.208, 8.265, 2.398], [8.44, 4.396, 0.574], [10.915, 3.708, 6.329], [4.231, 3.499, 11.222], [7.389, 11.433, 7.159], [6.673, 2.476, 8.047], [3.624, 11.371, 10.153], [11.393, 3.861, 3.622], [0.875, 1.914, 9.837], [4.065, 9.57, 1.479], [0.126, 7.524, 8.209], [8.301, 2.35, 5.483], [7.621, 0.698, 1.702], [10.276, 0.695, 2.537], [3.036, 7.956, 9.322], [8.8, 10.972, 4.664], [6.932, 6.957, 7.111], [8.734, 3.031, 2.879], [2.132, 4.543, 9.042], [8.171, 7.212, 1.132], [5.714, 9.025, 4.163], [6.468, 1.938, 10.792], [2.313, 2.891, 3.743], [8.922, 5.094, 8.13], [2.357, 4.676, 5.864], [2.055, 9.625, 11.284], [10.69, 4.68, 10.296]]}}, "structure_relaxed_by_dft": {"cubic_cell_side_angstrom": 11.488, "positions_angstrom": {"Hf": [[3.16, 3.696, 7.404], [7.544, 2.589, 0.845], [6.39, 1.443, 6.178], [1.111, 3.064, 5.301], [8.281, 1.139, 3.612], [1.559, 0.023, 10.533], [5.566, 3.39, 9.538], [10.076, 7.779, 1.261], [4.101, 9.348, 10.653], [0.704, 0.265, 6.695], [9.512, 11.422, 0.764], [9.284, 10.845, 6.668], [2.154, 8.852, 1.76], [9.68, 3.77, 4.674], [2.347, 3.152, 10.59]], "La": [[1.028, 6.391, 10.246], [8.628, 5.872, 10.319], [6.345, 9.239, 6.48], [7.597, 5.408, 2.722], [4.575, 6.856, 4.398], [10.729, 2.968, 8.507], [1.37, 5.737, 2.775], [6.528, 8.906, 1.622], [1.358, 1.331, 2.498], [10.645, 3.663, 0.936], [4.579, 3.15, 3.751], [10.591, 9.571, 9.336], [4.486, 5.722, 0.785], [7.015, 4.672, 6.626], [3.847, 10.509, 4.154], [5.145, 6.963, 8.722], [3.676, 0.34, 7.84], [9.595, 6.958, 6.851], [4.682, 0.8, 0.753], [2.071, 8.532, 7.246], [10.938, 10.16, 3.708], [7.061, 11.234, 9.542]], "N": [[10.424, 0.599, 7.763], [8.877, 9.152, 7.716], [1.808, 2.055, 7.013], [8.896, 5.549, 4.861]], "O": [[3.787, 2.416, 9.004], [6.358, 1.284, 4.144], [6.385, 5.137, 10.074], [5.994, 4.921, 4.573], [1.375, 10.741, 8.612], [5.8, 6.841, 2.349], [3.801, 0.924, 2.825], [2.29, 6.969, 0.85], [9.305, 9.616, 1.898], [6.045, 3.504, 1.829], [9.31, 1.828, 11.466], [1.62, 10.565, 2.823], [5.865, 10.437, 11.35], [11.146, 9.962, 6.037], [10.51, 7.698, 10.841], [2.413, 10.622, 6.148], [4.843, 4.729, 7.985], [2.73, 8.032, 3.571], [1.498, 4.27, 0.523], [5.093, 11.326, 6.109], [2.407, 1.416, 0.37], [4.677, 2.604, 6.204], [5.28, 9.648, 8.763], [3.582, 5.242, 2.859], [4.177, 7.899, 6.582], [0.404, 1.092, 4.843], [8.773, 10.378, 10.677], [5.256, 7.727, 11.079], [11.321, 11.108, 11.467], [10.61, 5.876, 1.668], [0.22, 8.243, 2.41], [8.398, 4.365, 0.537], [10.907, 3.722, 6.273], [4.235, 3.637, 11.157], [7.387, 11.455, 7.151], [6.64, 2.474, 8.036], [3.633, 11.344, 10.185], [11.377, 3.81, 3.555], [0.859, 1.913, 9.913], [4.057, 9.622, 1.458], [0.128, 7.529, 8.215], [8.283, 2.388, 5.46], [7.592, 0.667, 1.719], [10.263, 0.696, 2.548], [3.03, 7.926, 9.339], [8.809, 10.994, 4.667], [6.907, 6.96, 7.089], [8.73, 3.034, 2.837], [2.044, 4.506, 9.042], [8.173, 7.195, 1.093], [5.739, 9.065, 4.153], [6.422, 1.925, 10.781], [2.288, 2.951, 3.698], [8.95, 5.148, 8.083], [2.322, 4.651, 5.867], [2.03, 9.598, 11.284], [10.686, 4.675, 10.29]]}}, "run_times": ["melt and quench on the learned potential PET-MAD-S 1.6 (with VASP's single points, to correct its pressure), 6 runs (98 to 100 atoms): 6,245 to 12,707 s each on 4 vCPUs (AMD EPYC).", "r²SCAN+rVV10 relaxation in VASP, 6 runs (98 to 100 atoms): 895 to 7,930 s each on 16 vCPUs (AMD EPYC, Intel Xeon).", "r²SCAN response to a field in VASP, 4 runs (98 to 100 atoms): 2,625 to 5,876 s each on 16 vCPUs (AMD EPYC).", "r²SCAN+rVV10 force constants in VASP, 4 runs (98 to 100 atoms): 991 to 1,864 s each on 16 vCPUs (AMD EPYC, Intel Xeon).", "r²SCAN+rVV10 elastic constants in VASP, 6 runs (98 to 100 atoms): 1,858 to 8,986 s each on 16 vCPUs (AMD EPYC, Intel Xeon).", "HSE06 levels in VASP, 4 runs (98 to 100 atoms): 350 to 476 s each on 16 vCPUs (Intel Xeon).", "r²SCAN optical spectrum in VASP, 4 runs (98 to 100 atoms): 817 to 1,256 s each on 16 vCPUs (AMD EPYC, Intel Xeon).", "r²SCAN response to a field in VASP (again, by damped steps, as the Born charges had missed their sum rule) (98 atoms): 6,918 s on 16 vCPUs (AMD EPYC)."]}